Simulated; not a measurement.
{"material": "amorphous Nb₂O₅ on GaAs", "family": "amorphous insulators on silicon, germanium and other cubic channels", "design": {"channel": "GaAs", "host": "Nb", "guest": null, "share": 0.3, "nitrogen": 0}, "what": "one periodic stack of amorphous Nb₂O₅ and GaAs(001), with two interfaces", "formula": "Ga48Nb36As40O102", "method": "A stack is periodic, with two abrupt interfaces on GaAs(001), and has no native oxide, interlayer, hydrogen or fixed charge. Both of the channel's faces end in Ga. The insulator has just enough extra anions to take the electrons of the faces' cut bonds. The insulator was melted and quenched between the faces by the learned potential PET-MAD, with every mass set to 25 u, under restraints that keep the channel whole, its back bonds free of anions, the anions apart and the film unpolarised. Then r²SCAN relaxed it for up to about eight steps at one k-point, with the channel's inner planes held, and lined up the two sides by the potentials at their atoms. The insulator's edges are medians over 6 cells of the glass alone, which PET-MAD quenched and r²SCAN relaxed. They are from PBE0 with 1/ε∞ of exact exchange, in one snapshot of PET-MAD's zero-point and 300 K vibrations. The channel's edges are HSE06's at r²SCAN's lattice, with the valence edge raised as spin–orbit coupling raises r²SCAN's. The code is our DFT code, but for the channel's lattice and spin–orbit shift and the glass's ε∞, which are VASP's.", "check_against_measurements": {"summary": "This method failed its check, against internal photoemission from one group on 12 channels and photoemission from seven groups on silicon. Between channels, a change in the insulator's conduction edge over the channel's valence edge was 0.68 eV off (root mean square), where 0.5 was allowed and predicting no change gives 0.70. A change of insulator was 0.69 eV off for electrons, against 0.64, and 0.87 for holes, against 0.92. Without silica, both were about twice as far off as predicting no change. Against internal photoemission, the conduction edges of insulators other than silica lay 0.5 eV too low on silicon, on average, and 0.5 eV too high on germanium. Barriers for holes were 0.7 eV too high on average, and Al₂O₃'s and HfO₂'s on silicon 0.9 to 2.3 eV too high. Nine of the alloy channels weren't compared, SiGe among them. The channel's gap, which the barrier for electrons subtracts, is unchecked, as are the density, the permittivity and the bonds.", "properties": {}}, "caveats": ["The potential feels no long-range field, and it sets where the ions near the interface end up, and so the interface's dipole. Melting eight pairs again in r²SCAN moved their mean barriers by up to 0.7 eV, and the standard errors leave that out.", "A stack has a gap if r²SCAN gives it over 0.3 eV at its one k-point. The others are averaged in, and the mean is unsound if they are the majority.", "By our own rule, a cell is partly crystallised if its cations' strongest Bragg peak is over half a perfect crystal's. Glassy ones have 0.15 to 0.4 of it, and some lie between.", "The hybrid's gaps of these glasses can miss those of real films by about 2 eV either way. Silica's is 9.9 eV against a measured 8.9 (Afanas'ev and Stesmans, 2000)."], "this_stack": {"electron_barrier_ev": 0.902, "hole_barrier_ev": 3.134, "r2scan_gap_at_one_k_point_ev": 1.635}, "mean_of_all_stacks": {"electron_barrier_ev": 0.616, "hole_barrier_ev": 3.42, "percent_with_a_gap": 90.0}, "partly_crystallised": false, "strongest_bragg_peak_of_the_cations": 0.199, "mean_atom_of_the_channel_faces": {"bonds_to_insulator_anions": 2.0, "bonds_to_insulator_cations": 0.0, "bonds_along_the_face": 0.0, "share_with_under_four_bonds": 0.062}, "largest_force_left_ev_angstrom": 0.155, "quench_ps": 13.8, "structure_from_learned_potential": {"lattice_angstrom": [[11.336, 0.0, 0.0], [0.0, 11.336, 0.0], [0.0, 0.0, 39.189]], "sites_fractional": [["Ga", 0.9988, 0.0239, 0.3544], ["Ga", 0.2221, 0.2277, 0.3555], ["Ga", 0.0201, 0.4919, 0.3662], ["Ga", 0.2188, 0.724, 0.3597], ["Ga", 0.5214, 0.0012, 0.3614], ["Ga", 0.7717, 0.2882, 0.3656], ["Ga", 0.5004, 0.5473, 0.367], ["Ga", 0.787, 0.8001, 0.3646], ["As", 0.1256, 0.3783, 0.3211], ["As", 0.3784, 0.1183, 0.3278], ["As", 0.1222, 0.8779, 0.3252], ["As", 0.376, 0.6395, 0.3242], ["As", 0.6209, 0.3951, 0.3322], ["As", 0.8602, 0.1413, 0.3232], ["As", 0.6357, 0.8753, 0.3243], ["As", 0.882, 0.6292, 0.3335], ["Ga", 0.9983, 0.2517, 0.288], ["Ga", 0.2526, 0.9981, 0.2895], ["Ga", 0.9981, 0.7487, 0.2907], ["Ga", 0.2557, 0.5036, 0.2887], ["Ga", 0.5028, 0.2561, 0.2924], ["Ga", 0.7518, 0.0042, 0.2881], ["Ga", 0.5049, 0.7545, 0.2884], ["Ga", 0.7512, 0.5066, 0.2929], ["As", 0.125, 0.125, 0.2531], ["As", 0.375, 0.375, 0.2531], ["As", 0.125, 0.625, 0.2531], ["As", 0.375, 0.875, 0.2531], ["As", 0.625, 0.125, 0.2531], ["As", 0.875, 0.375, 0.2531], ["As", 0.625, 0.625, 0.2531], ["As", 0.875, 0.875, 0.2531], ["Ga", 0.0, 0.0, 0.217], ["Ga", 0.25, 0.25, 0.217], ["Ga", 0.0, 0.5, 0.217], ["Ga", 0.25, 0.75, 0.217], ["Ga", 0.5, 0.0, 0.217], ["Ga", 0.75, 0.25, 0.217], ["Ga", 0.5, 0.5, 0.217], ["Ga", 0.75, 0.75, 0.217], ["As", 0.125, 0.375, 0.1808], ["As", 0.375, 0.125, 0.1808], ["As", 0.125, 0.875, 0.1808], ["As", 0.375, 0.625, 0.1808], ["As", 0.625, 0.375, 0.1808], ["As", 0.875, 0.125, 0.1808], ["As", 0.625, 0.875, 0.1808], ["As", 0.875, 0.625, 0.1808], ["Ga", 0.0, 0.25, 0.1446], ["Ga", 0.25, 0.0, 0.1446], ["Ga", 0.0, 0.75, 0.1446], ["Ga", 0.25, 0.5, 0.1446], ["Ga", 0.5, 0.25, 0.1446], ["Ga", 0.75, 0.0, 0.1446], ["Ga", 0.5, 0.75, 0.1446], ["Ga", 0.75, 0.5, 0.1446], ["As", 0.125, 0.125, 0.1085], ["As", 0.375, 0.375, 0.1085], ["As", 0.125, 0.625, 0.1085], ["As", 0.375, 0.875, 0.1085], ["As", 0.625, 0.125, 0.1085], ["As", 0.875, 0.375, 0.1085], ["As", 0.625, 0.625, 0.1085], ["As", 0.875, 0.875, 0.1085], ["Ga", 0.9973, 0.0025, 0.073], ["Ga", 0.2472, 0.2536, 0.0745], ["Ga", 0.9999, 0.4993, 0.0718], ["Ga", 0.2453, 0.7554, 0.0715], ["Ga", 0.4991, 0.0025, 0.0736], ["Ga", 0.7487, 0.2539, 0.0696], ["Ga", 0.5029, 0.5021, 0.0706], ["Ga", 0.7486, 0.7488, 0.0718], ["As", 0.1189, 0.3646, 0.0372], ["As", 0.3778, 0.1351, 0.0404], ["As", 0.1164, 0.8803, 0.0363], ["As", 0.3772, 0.6365, 0.0338], ["As", 0.6265, 0.3822, 0.031], ["As", 0.8783, 0.1235, 0.0339], ["As", 0.6237, 0.8829, 0.0378], ["As", 0.8696, 0.6175, 0.0358], ["Ga", 0.0248, 0.2131, 0.9951], ["Ga", 0.2464, 0.0199, 0.0067], ["Ga", 0.9671, 0.767, 0.0022], ["Ga", 0.2757, 0.4682, 0.0103], ["Ga", 0.469, 0.2758, 0.0007], ["Ga", 0.7664, 0.9835, 0.9993], ["Ga", 0.5268, 0.7439, 0.9994], ["Ga", 0.7363, 0.5238, 0.9926], ["O", 0.0572, 0.6716, 0.738], ["O", 0.0228, 0.2351, 0.6347], ["O", 0.8663, 0.8758, 0.4668], ["O", 0.8546, 0.0646, 0.6589], ["O", 0.2536, 0.5033, 0.7949], ["O", 0.6175, 0.2187, 0.8081], ["Nb", 0.6208, 0.1713, 0.425], ["Nb", 0.8867, 0.3052, 0.9347], ["O", 0.0578, 0.6547, 0.7981], ["Nb", 0.0296, 0.262, 0.4108], ["Nb", 0.3381, 0.7938, 0.8351], ["O", 0.1932, 0.7113, 0.8514], ["Nb", 0.9206, 0.6511, 0.7654], ["O", 0.2488, 0.7996, 0.401], ["O", 0.1322, 0.5553, 0.9187], ["O", 0.0423, 0.9646, 0.4333], ["O", 0.7748, 0.0544, 0.7761], ["O", 0.9661, 0.3479, 0.9741], ["O", 0.6618, 0.6684, 0.9828], ["O", 0.212, 0.6004, 0.4481], ["O", 0.4668, 0.3723, 0.8338], ["O", 0.5146, 0.0031, 0.9134], ["O", 0.2818, 0.7654, 0.9321], ["O", 0.9213, 0.3454, 0.3757], ["Nb", 0.0242, 0.712, 0.8518], ["O", 0.2272, 0.2457, 0.5819], ["O", 0.8514, 0.5324, 0.7367], ["Nb", 0.1264, 0.7169, 0.9329], ["O", 0.6041, 0.2187, 0.8919], ["O", 0.0937, 0.1408, 0.3743], ["Nb", 0.7441, 0.8844, 0.4997], ["O", 0.0347, 0.7755, 0.8963], ["O", 0.2603, 0.0231, 0.9107], ["Nb", 0.8676, 0.9757, 0.4264], ["O", 0.7101, 0.3162, 0.7446], ["O", 0.64, 0.6541, 0.9151], ["O", 0.3787, 0.4925, 0.3944], ["O", 0.4953, 0.8367, 0.8234], ["O", 0.0366, 0.5343, 0.8518], ["O", 0.7716, 0.4663, 0.949], ["O", 0.7506, 0.0172, 0.5328], ["O", 0.1685, 0.0638, 0.5184], ["Nb", 0.2805, 0.0962, 0.8627], ["Nb", 0.3461, 0.4817, 0.8346], ["O", 0.7208, 0.8712, 0.8306], ["O", 0.5105, 0.1854, 0.9636], ["Nb", 0.2399, 0.4644, 0.4171], ["O", 0.9143, 0.3179, 0.4499], ["O", 0.2118, 0.301, 0.3977], ["O", 0.5382, 0.2021, 0.4704], ["O", 0.0868, 0.3112, 0.515], ["Nb", 0.203, 0.2129, 0.5345], ["O", 0.0837, 0.9001, 0.9503], ["Nb", 0.5133, 0.2115, 0.8486], ["O", 0.3798, 0.2101, 0.8824], ["O", 0.1511, 0.1724, 0.8472], ["O", 0.6959, 0.8633, 0.8993], ["O", 0.9753, 0.1258, 0.5608], ["Nb", 0.0963, 0.0471, 0.9347], ["O", 0.7441, 0.233, 0.9502], ["O", 0.2887, 0.753, 0.786], ["O", 0.7033, 0.2983, 0.4103], ["O", 0.8449, 0.7003, 0.9344], ["O", 0.1024, 0.1987, 0.4515], ["O", 0.727, 0.0556, 0.4453], ["Nb", 0.1338, 0.0242, 0.4691], ["Nb", 0.2672, 0.7542, 0.4452], ["Nb", 0.142, 0.3343, 0.6167], ["Nb", 0.7135, 0.7943, 0.9427], ["O", 0.9194, 0.2623, 0.7547], ["O", 0.5907, 0.0474, 0.852], ["O", 0.3688, 0.3848, 0.9836], ["Nb", 0.1952, 0.6352, 0.7679], ["O", 0.2898, 0.0784, 0.4561], ["O", 0.7342, 0.836, 0.4093], ["O", 0.3142, 0.3758, 0.4531], ["O", 0.34, 0.9534, 0.9736], ["O", 0.1992, 0.8657, 0.4754], ["Nb", 0.8681, 0.3672, 0.7236], ["O", 0.8518, 0.8018, 0.769], ["O", 0.1586, 0.1248, 0.9803], ["O", 0.9017, 0.9172, 0.3791], ["O", 0.5733, 0.6579, 0.3956], ["O", 0.4268, 0.7377, 0.4498], ["O", 0.3959, 0.1191, 0.8266], ["Nb", 0.7725, 0.5676, 0.9065], ["Nb", 0.5701, 0.7937, 0.424], ["Nb", 0.3948, 0.9011, 0.9322], ["O", 0.2264, 0.4012, 0.6542], ["O", 0.7622, 0.7645, 0.5253], ["O", 0.9041, 0.073, 0.8281], ["Nb", 0.3802, 0.2208, 0.4569], ["O", 0.1581, 0.5849, 0.3769], ["O", 0.2532, 0.4249, 0.8702], ["O", 0.9085, 0.1311, 0.4098], ["O", 0.4243, 0.8344, 0.8823], ["O", 0.9206, 0.442, 0.9036], ["O", 0.0002, 0.3343, 0.8502], ["O", 0.8616, 0.2076, 0.8917], ["Nb", 0.8601, 0.2032, 0.6427], ["O", 0.6956, 0.9904, 0.9562], ["O", 0.5223, 0.8145, 0.9555], ["O", 0.6169, 0.8431, 0.4694], ["O", 0.4487, 0.2009, 0.4134], ["O", 0.8289, 0.2641, 0.52], ["O", 0.4924, 0.9101, 0.4008], ["O", 0.0781, 0.2834, 0.9121], ["O", 0.8411, 0.8489, 0.9821], ["O", 0.0633, 0.4387, 0.4138], ["Nb", 0.9768, 0.164, 0.8608], ["O", 0.4094, 0.6229, 0.8438], ["Nb", 0.8356, 0.9272, 0.8044], ["O", 0.7296, 0.4647, 0.8683], ["Nb", 0.0973, 0.4238, 0.8888], ["O", 0.6286, 0.0996, 0.3814], ["O", 0.7742, 0.2003, 0.5992], ["O", 0.029, 0.4066, 0.7074], ["Nb", 0.8718, 0.4614, 0.842], ["O", 0.0733, 0.6832, 0.9763], ["O", 0.2648, 0.9367, 0.8419], ["O", 0.9638, 0.081, 0.4854], ["O", 0.9612, 0.1364, 0.9512], ["O", 0.865, 0.6409, 0.8688], ["Nb", 0.5779, 0.8972, 0.8636], ["Nb", 0.7546, 0.2254, 0.7818], ["O", 0.2522, 0.3011, 0.7232], ["Nb", 0.8252, 0.1467, 0.5549], ["O", 0.8188, 0.3313, 0.8144], ["Nb", 0.1937, 0.42, 0.703], ["O", 0.8209, 0.3097, 0.6791], ["O", 0.0715, 0.4467, 0.5963], ["O", 0.8564, 0.5632, 0.8041], ["O", 0.2538, 0.5573, 0.7277], ["Nb", 0.6194, 0.1351, 0.9335], ["O", 0.0327, 0.0403, 0.8903], ["Nb", 0.9584, 0.2445, 0.4886], ["O", 0.9665, 0.844, 0.8281], ["O", 0.3342, 0.2412, 0.5102]]}, "structure_after_r2scan": {"lattice_angstrom": [[11.336, 0.0, 0.0], [0.0, 11.336, 0.0], [0.0, 0.0, 39.189]], "sites_fractional": [["Ga", 0.9983, 0.0182, 0.3537], ["Ga", 0.2264, 0.2224, 0.3545], ["Ga", 0.0207, 0.4847, 0.3665], ["Ga", 0.2208, 0.7158, 0.3595], ["Ga", 0.5214, 0.9925, 0.3619], ["Ga", 0.7722, 0.2804, 0.3655], ["Ga", 0.5014, 0.5382, 0.3656], ["Ga", 0.7871, 0.7933, 0.3632], ["As", 0.1276, 0.3739, 0.3212], ["As", 0.381, 0.1124, 0.3278], ["As", 0.1238, 0.8725, 0.3256], ["As", 0.377, 0.6349, 0.3237], ["As", 0.6233, 0.3904, 0.3318], ["As", 0.8606, 0.1376, 0.3228], ["As", 0.6352, 0.87, 0.3239], ["As", 0.8836, 0.6249, 0.3332], ["Ga", 0.9976, 0.2504, 0.288], ["Ga", 0.2516, 0.9962, 0.2896], ["Ga", 0.9976, 0.7471, 0.2905], ["Ga", 0.2547, 0.502, 0.2886], ["Ga", 0.503, 0.2538, 0.2924], ["Ga", 0.7497, 0.0022, 0.2881], ["Ga", 0.5033, 0.7528, 0.2881], ["Ga", 0.7515, 0.5053, 0.2926], ["As", 0.125, 0.125, 0.2531], ["As", 0.375, 0.375, 0.2531], ["As", 0.125, 0.625, 0.2531], ["As", 0.375, 0.875, 0.2531], ["As", 0.625, 0.125, 0.2531], ["As", 0.875, 0.375, 0.2531], ["As", 0.625, 0.625, 0.2531], ["As", 0.875, 0.875, 0.2531], ["Ga", 0.0, 0.0, 0.217], ["Ga", 0.25, 0.25, 0.217], ["Ga", 0.0, 0.5, 0.217], ["Ga", 0.25, 0.75, 0.217], ["Ga", 0.5, 0.0, 0.217], ["Ga", 0.75, 0.25, 0.217], ["Ga", 0.5, 0.5, 0.217], ["Ga", 0.75, 0.75, 0.217], ["As", 0.125, 0.375, 0.1808], ["As", 0.375, 0.125, 0.1808], ["As", 0.125, 0.875, 0.1808], ["As", 0.375, 0.625, 0.1808], ["As", 0.625, 0.375, 0.1808], ["As", 0.875, 0.125, 0.1808], ["As", 0.625, 0.875, 0.1808], ["As", 0.875, 0.625, 0.1808], ["Ga", 0.0, 0.25, 0.1446], ["Ga", 0.25, 0.0, 0.1446], ["Ga", 0.0, 0.75, 0.1446], ["Ga", 0.25, 0.5, 0.1446], ["Ga", 0.5, 0.25, 0.1446], ["Ga", 0.75, 0.0, 0.1446], ["Ga", 0.5, 0.75, 0.1446], ["Ga", 0.75, 0.5, 0.1446], ["As", 0.125, 0.125, 0.1085], ["As", 0.375, 0.375, 0.1085], ["As", 0.125, 0.625, 0.1085], ["As", 0.375, 0.875, 0.1085], ["As", 0.625, 0.125, 0.1085], ["As", 0.875, 0.375, 0.1085], ["As", 0.625, 0.625, 0.1085], ["As", 0.875, 0.875, 0.1085], ["Ga", 0.9979, 0.9995, 0.0728], ["Ga", 0.252, 0.2486, 0.0742], ["Ga", 0.9982, 0.4996, 0.0722], ["Ga", 0.2467, 0.7527, 0.0717], ["Ga", 0.5001, 0.0008, 0.0728], ["Ga", 0.7506, 0.2498, 0.0695], ["Ga", 0.5042, 0.4985, 0.071], ["Ga", 0.7488, 0.7481, 0.072], ["As", 0.1241, 0.3666, 0.0377], ["As", 0.3758, 0.1284, 0.0378], ["As", 0.1151, 0.8728, 0.0361], ["As", 0.3789, 0.6324, 0.0342], ["As", 0.6244, 0.3751, 0.0312], ["As", 0.8795, 0.1177, 0.0329], ["As", 0.625, 0.8789, 0.0367], ["As", 0.8686, 0.6158, 0.036], ["Ga", 0.0409, 0.2131, 0.0004], ["Ga", 0.2418, 0.0086, 0.0052], ["Ga", 0.9713, 0.7594, 0.0011], ["Ga", 0.2791, 0.4678, 0.009], ["Ga", 0.4683, 0.271, 0.9988], ["Ga", 0.7699, 0.9737, 0.9977], ["Ga", 0.527, 0.7362, 0.9994], ["Ga", 0.7363, 0.5155, 0.9943], ["O", 0.0619, 0.5886, 0.7394], ["O", 0.0489, 0.1482, 0.6392], ["O", 0.8823, 0.8522, 0.4619], ["O", 0.8637, 0.9909, 0.6606], ["O", 0.2507, 0.4435, 0.7987], ["O", 0.6413, 0.1468, 0.8106], ["Nb", 0.6199, 0.1605, 0.4232], ["Nb", 0.8862, 0.2466, 0.9329], ["O", 0.0621, 0.6098, 0.7994], ["Nb", 0.0313, 0.2508, 0.4092], ["Nb", 0.3397, 0.7359, 0.8368], ["O", 0.1987, 0.6632, 0.8526], ["Nb", 0.9259, 0.5848, 0.7671], ["O", 0.2603, 0.7869, 0.4006], ["O", 0.1322, 0.5127, 0.9216], ["O", 0.0503, 0.9553, 0.4261], ["O", 0.7858, 0.9876, 0.7704], ["O", 0.9671, 0.3087, 0.9701], ["O", 0.661, 0.658, 0.9824], ["O", 0.2243, 0.5851, 0.4478], ["O", 0.476, 0.321, 0.8318], ["O", 0.4925, 0.986, 0.9186], ["O", 0.2788, 0.725, 0.9342], ["O", 0.92, 0.3417, 0.3762], ["Nb", 0.0221, 0.6635, 0.8522], ["O", 0.2298, 0.2097, 0.5803], ["O", 0.8595, 0.4588, 0.7396], ["Nb", 0.1256, 0.6757, 0.9334], ["O", 0.6076, 0.1698, 0.8875], ["O", 0.0944, 0.1373, 0.3721], ["Nb", 0.7727, 0.8404, 0.4983], ["O", 0.0442, 0.737, 0.8952], ["O", 0.2523, 0.9762, 0.906], ["Nb", 0.8699, 0.9665, 0.4253], ["O", 0.7331, 0.2392, 0.7477], ["O", 0.639, 0.6266, 0.9119], ["O", 0.3784, 0.4776, 0.3915], ["O", 0.5036, 0.7555, 0.823], ["O", 0.043, 0.4877, 0.8542], ["O", 0.7694, 0.4581, 0.9513], ["O", 0.7882, 0.9642, 0.5342], ["O", 0.1606, 0.0393, 0.5132], ["Nb", 0.283, 0.0468, 0.8582], ["Nb", 0.35, 0.4241, 0.8374], ["O", 0.7264, 0.8233, 0.8284], ["O", 0.5067, 0.1812, 0.9614], ["Nb", 0.2432, 0.4525, 0.416], ["O", 0.909, 0.3068, 0.45], ["O", 0.2156, 0.2868, 0.398], ["O", 0.5353, 0.1873, 0.4685], ["O", 0.0799, 0.2857, 0.5143], ["Nb", 0.1934, 0.1837, 0.533], ["O", 0.0798, 0.8723, 0.949], ["Nb", 0.5172, 0.1593, 0.8442], ["O", 0.3824, 0.1553, 0.8791], ["O", 0.1501, 0.1161, 0.8423], ["O", 0.6916, 0.8388, 0.8998], ["O", 0.0042, 0.0998, 0.5587], ["Nb", 0.0893, 0.0177, 0.9327], ["O", 0.7363, 0.2111, 0.9473], ["O", 0.2954, 0.6922, 0.7871], ["O", 0.7003, 0.2901, 0.4098], ["O", 0.8422, 0.6793, 0.934], ["O", 0.0998, 0.1916, 0.4507], ["O", 0.7282, 0.0425, 0.4422], ["Nb", 0.1341, 0.0067, 0.4639], ["Nb", 0.2738, 0.7406, 0.4448], ["Nb", 0.1429, 0.2691, 0.6191], ["Nb", 0.7153, 0.7749, 0.9432], ["O", 0.9428, 0.2011, 0.7613], ["O", 0.5596, 0.9808, 0.8527], ["O", 0.3669, 0.38, 0.9823], ["Nb", 0.2034, 0.5726, 0.7703], ["O", 0.2863, 0.0629, 0.4516], ["O", 0.7381, 0.8217, 0.4083], ["O", 0.3218, 0.3644, 0.4521], ["O", 0.3268, 0.9298, 0.9723], ["O", 0.1912, 0.8477, 0.4725], ["Nb", 0.8878, 0.2975, 0.7273], ["O", 0.8571, 0.7363, 0.7685], ["O", 0.1447, 0.1054, 0.9781], ["O", 0.8959, 0.9143, 0.377], ["O", 0.5694, 0.6485, 0.3956], ["O", 0.4326, 0.7388, 0.452], ["O", 0.3935, 0.0825, 0.8207], ["Nb", 0.769, 0.537, 0.9081], ["Nb", 0.5766, 0.7814, 0.4243], ["Nb", 0.3832, 0.871, 0.9319], ["O", 0.2263, 0.3486, 0.6547], ["O", 0.8026, 0.7104, 0.518], ["O", 0.897, 0.0349, 0.8216], ["Nb", 0.378, 0.2074, 0.455], ["O", 0.1579, 0.5782, 0.3772], ["O", 0.2582, 0.3719, 0.8735], ["O", 0.9107, 0.1244, 0.4074], ["O", 0.4281, 0.7915, 0.8827], ["O", 0.9229, 0.3921, 0.9034], ["O", 0.0187, 0.2879, 0.8518], ["O", 0.8634, 0.1691, 0.887], ["Nb", 0.8826, 0.1304, 0.6459], ["O", 0.69, 0.9735, 0.9557], ["O", 0.5173, 0.7924, 0.9545], ["O", 0.6382, 0.8128, 0.47], ["O", 0.4474, 0.186, 0.4115], ["O", 0.8329, 0.2198, 0.5215], ["O", 0.5022, 0.9039, 0.4023], ["O", 0.0923, 0.2306, 0.913], ["O", 0.8434, 0.838, 0.9803], ["O", 0.0676, 0.4274, 0.4134], ["Nb", 0.9766, 0.1184, 0.8564], ["O", 0.4098, 0.5637, 0.8485], ["Nb", 0.8436, 0.8678, 0.8012], ["O", 0.7351, 0.4259, 0.8709], ["Nb", 0.1012, 0.3762, 0.8922], ["O", 0.6306, 0.0955, 0.3788], ["O", 0.8042, 0.1367, 0.6014], ["O", 0.0487, 0.336, 0.7121], ["Nb", 0.8789, 0.4041, 0.8459], ["O", 0.0687, 0.6585, 0.9771], ["O", 0.2807, 0.8863, 0.8377], ["O", 0.9552, 0.0588, 0.4768], ["O", 0.9429, 0.0877, 0.9458], ["O", 0.8721, 0.6065, 0.8701], ["Nb", 0.5807, 0.8307, 0.8605], ["Nb", 0.783, 0.1521, 0.7849], ["O", 0.2821, 0.2445, 0.7208], ["Nb", 0.85, 0.1016, 0.5554], ["O", 0.8323, 0.2723, 0.8196], ["Nb", 0.2103, 0.3627, 0.7041], ["O", 0.8469, 0.2355, 0.6829], ["O", 0.0415, 0.366, 0.6031], ["O", 0.8669, 0.5049, 0.807], ["O", 0.2675, 0.4981, 0.7304], ["Nb", 0.6043, 0.1064, 0.932], ["O", 0.0251, 0.0009, 0.8873], ["Nb", 0.954, 0.2227, 0.4861], ["O", 0.9731, 0.8012, 0.827], ["O", 0.3228, 0.2147, 0.5075]]}, "definitions": "The barrier for holes is the channel's valence edge less the insulator's, and that for electrons is the insulator's conduction edge less the channel's. By our own rule, the glass's valence edge passes over one filled level for every 20 anions, which in oxides usually puts it 0.2 to 0.7 eV under the highest, and with nitrogen can put it further. Its conduction edge passes over up to as many empty levels that are spread over fewer than ten atoms.", "run_times": ["r²SCAN and HSE06 on the channel's crystal in our DFT code (8 atoms): 46 s on 16 vCPUs (Intel Xeon).", "melt, quench and vibrations of the glass with PET-MAD, 6 runs (98 atoms): 1,696 to 1,790 s each on 4 vCPUs (Intel Xeon).", "r²SCAN relaxation of the glass in our DFT code, 6 runs (98 atoms): 217 to 749 s each on 16 vCPUs (AMD EPYC, Intel Xeon).", "levels of the glass in our DFT code, once with HSE06 and twice with dielectric-dependent PBE0, 6 runs (98 atoms): 242 to 459 s each on 16 vCPUs (AMD EPYC).", "melt and quench of the insulator on the channel with PET-MAD, 10 runs (226 atoms): 1,109 to 1,940 s each on 16 vCPUs (AMD EPYC).", "r²SCAN relaxation of the stack in our DFT code, 10 runs (226 atoms): 314 to 863 s each on 16 vCPUs (AMD EPYC, Intel Xeon)."]}